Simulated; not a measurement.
{"series": "Zn on the Hf site of amorphous HfO₂ in a stack of amorphous HfO₂ on amorphous InGaZn₄O₇, by its depth at interface 2, amorphous InGaZn₄O₇ over amorphous HfO₂", "what_changes": "its depth, and with it the local bonds and strain, and the potential of any built-in field, which in a glass is an accident of this small cell", "about": "These values are gathered from the members' own records, and the series may have further members that aren't given here. A pair of members is compared in the methods that have both. The methods disagree on it if two put it in opposite orders, each by more than any stated margin, and it's otherwise too close to tell if one is within that margin. Signs are counted likewise. A percentage is null where the mean size is within the margin. Agreement between methods doesn't show that they're right.", "quantities": [{"quantity": "the level 0/−1, in eV over the valence edge of amorphous InGaZn₄O₇", "methods_and_checks": ["Plane-wave PAW DFT, with waves that fade out about a cutoff of 510 eV and end at 561, the one k-point (¼, ¼, ¼) and 0.01 eV of Gaussian smearing. The meta-GGA r²SCAN and the screened hybrid HSE06 each relaxed all the atoms, at a fixed lattice. Each cell is a periodic stack of 200 to 350 atoms or so, and a charge's images are corrected for in a model of layered dielectrics. Each charge has the lowest form that a search found near that site with the charge kept at the defect. Where a level lies outside the stack's gap, one of its charges is only metastable, and may lie several eV over a form that gives its carrier to the bands. A layer's band edges are calculated apart, in the same functional on a k-mesh, and lined up by the potential at its inner atoms. They are the bulk material's, and lack a thin layer's confinement, though a monolayer's are those of the lone sheet. A crystal's have r²SCAN's shift from spin–orbit coupling, which nothing else has, and a glass's lie in the tails of its bands. Against 10 measured levels of dangling bonds at Si and SiC under SiO₂, HSE06 was 0.58 eV off on average (28% of the gap). That failed our check, as it did no better between like cases than predicting no change. On Si its +1/0 levels were on average 0.31 eV too low (28%), and its 0/−1 levels 0.13 eV too high (12%). On SiC those of a C adatom over a second-layer C, which may not be the measured centre, were 2.01 eV too high (62%). Against 46 measured levels of main-group defects in bulk crystals, placed in the middle of such stacks' channels, HSE06 gave a value for 43, and was 0.13 eV off on average (7% of the gap). That missed our marks, but beat predicting no change between like cases. Against 24 measured levels of transition metals placed likewise, HSE06 was 0.18 eV off on average (13% of the gap). That passed our check. Against 9 measured levels in insulators, which are less surely assigned, HSE06 gave a value for 7, and was 0.54 eV off on average (8% of the insulator's calculated gap), mostly too low. That missed our marks, but beat predicting no change between like cases. Against 36 measured valence offsets at insulators, HSE06 was 0.73 eV off on average (36% of their size), mostly too low. That missed our marks, but beat predicting no change between like cases. HSE06's isotropic hyperfine couplings were a median of 22% from 9 measured ones. That missed our marks, but beat predicting no change between like cases."], "members": [{"member": "5.9 Å into the amorphous HfO₂ from interface 1, amorphous InGaZn₄O₇ under amorphous HfO₂ (at Hf156, which was bonded to six O)", "note": "In HSE06 these two charges are never the lowest together. Its own record counts from the other face of amorphous InGaZn₄O₇, whose edge differs by +0.03 eV in HSE06. In HSE06 these atoms have left their sites in the clean stack, by up to 1.8 Å: in charge 0, O131, O228 and O250. The energies and levels of such a charge include that rearrangement. In HSE06's charge 0 the stack has rebonded well beyond the defect, and an atom over 5 Å away has moved by over 1 Å. Its energy and levels include that rearrangement. In HSE06's charge 0 the stack's own anions have bonded to each other (O205–O228), which takes two holes. A level that makes such a bond may be the stack's own, and the search reaches it beside only some defects. In HSE06's charge 0 the atoms that have moved or rebonded reach nearly or right across the cell, so that form may need its own periodic images. ", "HSE06": 2.27, "HISS": 2.61, "TASK": 1.3, "r²SCAN": 1.13}, {"member": "1.9 Å into the amorphous HfO₂ from interface 2, amorphous InGaZn₄O₇ over amorphous HfO₂ (at Hf147, which was bonded to eight O)", "note": "In HSE06 these two charges are never the lowest together. In HSE06 these atoms have left their sites in the clean stack, by up to 2.0 Å: in charge −2, Zn264. The energies and levels of such a charge include that rearrangement. In HSE06's charge 0 the stack's own anions have bonded to each other (O202–O231), which takes two holes. A level that makes such a bond may be the stack's own, and the search reaches it beside only some defects. In HSE06's charge 0 the atoms that have moved or rebonded reach nearly or right across the cell, so that form may need its own periodic images. In a cell of twice the area, charge −1 didn't stay at the defect or gave no result, so it may be bound only by the small cell.", "HSE06": 2.62, "HISS": 3.16, "TASK": 1.51, "r²SCAN": 1.45}, {"member": "1.1 Å into the amorphous HfO₂ from interface 2, amorphous InGaZn₄O₇ over amorphous HfO₂ (at Hf180, which was bonded to six O)", "note": "In HSE06 these two charges are never the lowest together. In HSE06's charge 0 the stack's own anions have bonded to each other (O188–O197), which takes two holes. A level that makes such a bond may be the stack's own, and the search reaches it beside only some defects. A cell of twice the area moves HSE06's energy of charge −2 by +0.19 eV, so the values aren't converged to better than that.", "HSE06": 1.51, "HISS": 1.95, "TASK": 0.3, "r²SCAN": 0.39}, {"member": "1.0 Å into the amorphous HfO₂ from interface 2, amorphous InGaZn₄O₇ over amorphous HfO₂ (at Hf148, which was bonded to seven O)", "note": "In HSE06 these two charges are never the lowest together. In HSE06 these atoms have left their sites in the clean stack, by up to 1.9 Å: in charge +2, Zn45, O114, O135 and O214. The energies and levels of such a charge include that rearrangement. In HSE06's charge +2 and +1 the stack has rebonded well beyond the defect, and an atom over 5 Å away has moved by over 1 Å. Its energy and levels include that rearrangement. In HSE06's charge +2 and 0 the stack's own anions have bonded to each other (O188–O197 and O188–O214), which takes two holes. A level that makes such a bond may be the stack's own, and the search reaches it beside only some defects. In HSE06's charge +2 and −2 the atoms that have moved or rebonded reach nearly or right across the cell, so that form may need its own periodic images. ", "HSE06": 2.26, "HISS": 2.84, "TASK": 0.97, "r²SCAN": 1.06}], "agreement": {"margin": 0.05, "HISS against HSE06": {"on_each_member's_sign": {"agree": 4, "disagree": 0}, "on_each_pair's_order": {"agree": 5, "disagree": 0, "too_close_to_tell": 1}, "mean_difference": 0.475, "mean_absolute_difference_as_percent_of_the_mean_size": 21.9, "mean_absolute_difference_in_changes_between_members_as_percent_of_their_mean_size": 24.6}, "TASK against HSE06": {"on_each_member's_sign": {"agree": 4, "disagree": 0}, "on_each_pair's_order": {"agree": 5, "disagree": 0, "too_close_to_tell": 1}, "mean_difference": -1.15, "mean_absolute_difference_as_percent_of_the_mean_size": 52.9, "mean_absolute_difference_in_changes_between_members_as_percent_of_their_mean_size": 31.7}, "r²SCAN against HSE06": {"on_each_member's_sign": {"agree": 4, "disagree": 0}, "on_each_pair's_order": {"agree": 5, "disagree": 0, "too_close_to_tell": 1}, "mean_difference": -1.16, "mean_absolute_difference_as_percent_of_the_mean_size": 53.5, "mean_absolute_difference_in_changes_between_members_as_percent_of_their_mean_size": 8.1}}}, {"quantity": "the level 0/−2, in eV over the valence edge of amorphous InGaZn₄O₇", "methods_and_checks": ["Plane-wave PAW DFT, with waves that fade out about a cutoff of 510 eV and end at 561, the one k-point (¼, ¼, ¼) and 0.01 eV of Gaussian smearing. The meta-GGA r²SCAN and the screened hybrid HSE06 each relaxed all the atoms, at a fixed lattice. Each cell is a periodic stack of 200 to 350 atoms or so, and a charge's images are corrected for in a model of layered dielectrics. Each charge has the lowest form that a search found near that site with the charge kept at the defect. Where a level lies outside the stack's gap, one of its charges is only metastable, and may lie several eV over a form that gives its carrier to the bands. A layer's band edges are calculated apart, in the same functional on a k-mesh, and lined up by the potential at its inner atoms. They are the bulk material's, and lack a thin layer's confinement, though a monolayer's are those of the lone sheet. A crystal's have r²SCAN's shift from spin–orbit coupling, which nothing else has, and a glass's lie in the tails of its bands. Against 10 measured levels of dangling bonds at Si and SiC under SiO₂, HSE06 was 0.58 eV off on average (28% of the gap). That failed our check, as it did no better between like cases than predicting no change. On Si its +1/0 levels were on average 0.31 eV too low (28%), and its 0/−1 levels 0.13 eV too high (12%). On SiC those of a C adatom over a second-layer C, which may not be the measured centre, were 2.01 eV too high (62%). Against 46 measured levels of main-group defects in bulk crystals, placed in the middle of such stacks' channels, HSE06 gave a value for 43, and was 0.13 eV off on average (7% of the gap). That missed our marks, but beat predicting no change between like cases. Against 24 measured levels of transition metals placed likewise, HSE06 was 0.18 eV off on average (13% of the gap). That passed our check. Against 9 measured levels in insulators, which are less surely assigned, HSE06 gave a value for 7, and was 0.54 eV off on average (8% of the insulator's calculated gap), mostly too low. That missed our marks, but beat predicting no change between like cases. Against 36 measured valence offsets at insulators, HSE06 was 0.73 eV off on average (36% of their size), mostly too low. That missed our marks, but beat predicting no change between like cases. HSE06's isotropic hyperfine couplings were a median of 22% from 9 measured ones. That missed our marks, but beat predicting no change between like cases."], "members": [{"member": "5.9 Å into the amorphous HfO₂ from interface 1, amorphous InGaZn₄O₇ under amorphous HfO₂ (at Hf156, which was bonded to six O)", "note": "Its own record counts from the other face of amorphous InGaZn₄O₇, whose edge differs by +0.03 eV in HSE06. In HSE06 these atoms have left their sites in the clean stack, by up to 1.8 Å: in charge 0, O131, O228 and O250. The energies and levels of such a charge include that rearrangement. In HSE06's charge 0 the stack has rebonded well beyond the defect, and an atom over 5 Å away has moved by over 1 Å. Its energy and levels include that rearrangement. In HSE06's charge 0 the stack's own anions have bonded to each other (O205–O228), which takes two holes. A level that makes such a bond may be the stack's own, and the search reaches it beside only some defects. In HSE06's charge 0 the atoms that have moved or rebonded reach nearly or right across the cell, so that form may need its own periodic images. ", "HSE06": 1.82, "HISS": 2.2, "TASK": 0.87, "r²SCAN": 0.88}, {"member": "1.9 Å into the amorphous HfO₂ from interface 2, amorphous InGaZn₄O₇ over amorphous HfO₂ (at Hf147, which was bonded to eight O)", "note": "In HSE06 these atoms have left their sites in the clean stack, by up to 2.0 Å: in charge −2, Zn264. The energies and levels of such a charge include that rearrangement. In HSE06's charge 0 the stack's own anions have bonded to each other (O202–O231), which takes two holes. A level that makes such a bond may be the stack's own, and the search reaches it beside only some defects. In HSE06's charge 0 the atoms that have moved or rebonded reach nearly or right across the cell, so that form may need its own periodic images. In a cell of twice the area, charge −1 didn't stay at the defect or gave no result, so it may be bound only by the small cell.", "HSE06": 1.9, "HISS": 2.33, "TASK": 0.92, "r²SCAN": 0.94}, {"member": "1.1 Å into the amorphous HfO₂ from interface 2, amorphous InGaZn₄O₇ over amorphous HfO₂ (at Hf180, which was bonded to six O)", "note": "In HSE06's charge 0 the stack's own anions have bonded to each other (O188–O197), which takes two holes. A level that makes such a bond may be the stack's own, and the search reaches it beside only some defects. A cell of twice the area moves HSE06's energy of charge −2 by +0.19 eV, so the values aren't converged to better than that.", "HSE06": 1.36, "HISS": 1.8, "TASK": 0.34, "r²SCAN": 0.41}, {"member": "1.0 Å into the amorphous HfO₂ from interface 2, amorphous InGaZn₄O₇ over amorphous HfO₂ (at Hf148, which was bonded to seven O)", "note": "In HSE06 these atoms have left their sites in the clean stack, by up to 1.9 Å: in charge +2, Zn45, O114, O135 and O214. The energies and levels of such a charge include that rearrangement. In HSE06's charge +2 and +1 the stack has rebonded well beyond the defect, and an atom over 5 Å away has moved by over 1 Å. Its energy and levels include that rearrangement. In HSE06's charge +2 and 0 the stack's own anions have bonded to each other (O188–O197 and O188–O214), which takes two holes. A level that makes such a bond may be the stack's own, and the search reaches it beside only some defects. In HSE06's charge +2 and −2 the atoms that have moved or rebonded reach nearly or right across the cell, so that form may need its own periodic images. ", "HSE06": 1.84, "HISS": 2.35, "TASK": 0.74, "r²SCAN": 0.86}], "agreement": {"margin": 0.05, "HISS against HSE06": {"on_each_member's_sign": {"agree": 4, "disagree": 0}, "on_each_pair's_order": {"agree": 4, "disagree": 0, "too_close_to_tell": 2}, "mean_difference": 0.44, "mean_absolute_difference_as_percent_of_the_mean_size": 25.4, "mean_absolute_difference_in_changes_between_members_as_percent_of_their_mean_size": 24.4}, "TASK against HSE06": {"on_each_member's_sign": {"agree": 4, "disagree": 0}, "on_each_pair's_order": {"agree": 4, "disagree": 0, "too_close_to_tell": 2}, "mean_difference": -1.01, "mean_absolute_difference_as_percent_of_the_mean_size": 58.5, "mean_absolute_difference_in_changes_between_members_as_percent_of_their_mean_size": 29.9}, "r²SCAN against HSE06": {"on_each_member's_sign": {"agree": 4, "disagree": 0}, "on_each_pair's_order": {"agree": 5, "disagree": 0, "too_close_to_tell": 1}, "mean_difference": -0.958, "mean_absolute_difference_as_percent_of_the_mean_size": 55.3, "mean_absolute_difference_in_changes_between_members_as_percent_of_their_mean_size": 7.9}}}, {"quantity": "the level −1/−2, in eV over the valence edge of amorphous InGaZn₄O₇", "methods_and_checks": ["Plane-wave PAW DFT, with waves that fade out about a cutoff of 510 eV and end at 561, the one k-point (¼, ¼, ¼) and 0.01 eV of Gaussian smearing. The meta-GGA r²SCAN and the screened hybrid HSE06 each relaxed all the atoms, at a fixed lattice. Each cell is a periodic stack of 200 to 350 atoms or so, and a charge's images are corrected for in a model of layered dielectrics. Each charge has the lowest form that a search found near that site with the charge kept at the defect. Where a level lies outside the stack's gap, one of its charges is only metastable, and may lie several eV over a form that gives its carrier to the bands. A layer's band edges are calculated apart, in the same functional on a k-mesh, and lined up by the potential at its inner atoms. They are the bulk material's, and lack a thin layer's confinement, though a monolayer's are those of the lone sheet. A crystal's have r²SCAN's shift from spin–orbit coupling, which nothing else has, and a glass's lie in the tails of its bands. Against 10 measured levels of dangling bonds at Si and SiC under SiO₂, HSE06 was 0.58 eV off on average (28% of the gap). That failed our check, as it did no better between like cases than predicting no change. On Si its +1/0 levels were on average 0.31 eV too low (28%), and its 0/−1 levels 0.13 eV too high (12%). On SiC those of a C adatom over a second-layer C, which may not be the measured centre, were 2.01 eV too high (62%). Against 46 measured levels of main-group defects in bulk crystals, placed in the middle of such stacks' channels, HSE06 gave a value for 43, and was 0.13 eV off on average (7% of the gap). That missed our marks, but beat predicting no change between like cases. Against 24 measured levels of transition metals placed likewise, HSE06 was 0.18 eV off on average (13% of the gap). That passed our check. Against 9 measured levels in insulators, which are less surely assigned, HSE06 gave a value for 7, and was 0.54 eV off on average (8% of the insulator's calculated gap), mostly too low. That missed our marks, but beat predicting no change between like cases. Against 36 measured valence offsets at insulators, HSE06 was 0.73 eV off on average (36% of their size), mostly too low. That missed our marks, but beat predicting no change between like cases. HSE06's isotropic hyperfine couplings were a median of 22% from 9 measured ones. That missed our marks, but beat predicting no change between like cases."], "members": [{"member": "5.9 Å into the amorphous HfO₂ from interface 1, amorphous InGaZn₄O₇ under amorphous HfO₂ (at Hf156, which was bonded to six O)", "note": "In HSE06 these two charges are never the lowest together. Its own record counts from the other face of amorphous InGaZn₄O₇, whose edge differs by +0.03 eV in HSE06. In HSE06 these atoms have left their sites in the clean stack, by up to 1.8 Å: in charge 0, O131, O228 and O250. The energies and levels of such a charge include that rearrangement. In HSE06's charge 0 the stack has rebonded well beyond the defect, and an atom over 5 Å away has moved by over 1 Å. Its energy and levels include that rearrangement. In HSE06's charge 0 the stack's own anions have bonded to each other (O205–O228), which takes two holes. A level that makes such a bond may be the stack's own, and the search reaches it beside only some defects. In HSE06's charge 0 the atoms that have moved or rebonded reach nearly or right across the cell, so that form may need its own periodic images. ", "HSE06": 1.37, "HISS": 1.79, "TASK": 0.43, "r²SCAN": 0.63}, {"member": "1.9 Å into the amorphous HfO₂ from interface 2, amorphous InGaZn₄O₇ over amorphous HfO₂ (at Hf147, which was bonded to eight O)", "note": "In HSE06 these two charges are never the lowest together. In HSE06 these atoms have left their sites in the clean stack, by up to 2.0 Å: in charge −2, Zn264. The energies and levels of such a charge include that rearrangement. In HSE06's charge 0 the stack's own anions have bonded to each other (O202–O231), which takes two holes. A level that makes such a bond may be the stack's own, and the search reaches it beside only some defects. In HSE06's charge 0 the atoms that have moved or rebonded reach nearly or right across the cell, so that form may need its own periodic images. In a cell of twice the area, charge −1 didn't stay at the defect or gave no result, so it may be bound only by the small cell.", "HSE06": 1.18, "HISS": 1.51, "TASK": 0.34, "r²SCAN": 0.44}, {"member": "1.1 Å into the amorphous HfO₂ from interface 2, amorphous InGaZn₄O₇ over amorphous HfO₂ (at Hf180, which was bonded to six O)", "note": "In HSE06 these two charges are never the lowest together. In HSE06's charge 0 the stack's own anions have bonded to each other (O188–O197), which takes two holes. A level that makes such a bond may be the stack's own, and the search reaches it beside only some defects. A cell of twice the area moves HSE06's energy of charge −2 by +0.19 eV, so the values aren't converged to better than that.", "HSE06": 1.22, "HISS": 1.64, "TASK": 0.38, "r²SCAN": 0.43}, {"member": "1.0 Å into the amorphous HfO₂ from interface 2, amorphous InGaZn₄O₇ over amorphous HfO₂ (at Hf148, which was bonded to seven O)", "note": "In HSE06 these two charges are never the lowest together. In HSE06 these atoms have left their sites in the clean stack, by up to 1.9 Å: in charge +2, Zn45, O114, O135 and O214. The energies and levels of such a charge include that rearrangement. In HSE06's charge +2 and +1 the stack has rebonded well beyond the defect, and an atom over 5 Å away has moved by over 1 Å. Its energy and levels include that rearrangement. In HSE06's charge +2 and 0 the stack's own anions have bonded to each other (O188–O197 and O188–O214), which takes two holes. A level that makes such a bond may be the stack's own, and the search reaches it beside only some defects. In HSE06's charge +2 and −2 the atoms that have moved or rebonded reach nearly or right across the cell, so that form may need its own periodic images. ", "HSE06": 1.42, "HISS": 1.86, "TASK": 0.51, "r²SCAN": 0.65}], "agreement": {"margin": 0.05, "HISS against HSE06": {"on_each_member's_sign": {"agree": 4, "disagree": 0}, "on_each_pair's_order": {"agree": 4, "disagree": 0, "too_close_to_tell": 2}, "mean_difference": 0.403, "mean_absolute_difference_as_percent_of_the_mean_size": 31.0, "mean_absolute_difference_in_changes_between_members_as_percent_of_their_mean_size": 37.9}, "TASK against HSE06": {"on_each_member's_sign": {"agree": 4, "disagree": 0}, "on_each_pair's_order": {"agree": 3, "disagree": 0, "too_close_to_tell": 3}, "mean_difference": -0.882, "mean_absolute_difference_as_percent_of_the_mean_size": 68.0, "mean_absolute_difference_in_changes_between_members_as_percent_of_their_mean_size": 42.5}, "r²SCAN against HSE06": {"on_each_member's_sign": {"agree": 4, "disagree": 0}, "on_each_pair's_order": {"agree": 4, "disagree": 0, "too_close_to_tell": 2}, "mean_difference": -0.76, "mean_absolute_difference_as_percent_of_the_mean_size": 58.6, "mean_absolute_difference_in_changes_between_members_as_percent_of_their_mean_size": 20.7}}}, {"quantity": "the formation energy of charge 0, in eV, with atoms exchanged with their elements", "methods_and_checks": ["Plane-wave PAW DFT, with waves that fade out about a cutoff of 510 eV and end at 561, the one k-point (¼, ¼, ¼) and 0.01 eV of Gaussian smearing. The meta-GGA r²SCAN and the screened hybrid HSE06 each relaxed all the atoms, at a fixed lattice. Each cell is a periodic stack of 200 to 350 atoms or so, and a charge's images are corrected for in a model of layered dielectrics. Each charge has the lowest form that a search found near that site with the charge kept at the defect. Where a level lies outside the stack's gap, one of its charges is only metastable, and may lie several eV over a form that gives its carrier to the bands. A layer's band edges are calculated apart, in the same functional on a k-mesh, and lined up by the potential at its inner atoms. They are the bulk material's, and lack a thin layer's confinement, though a monolayer's are those of the lone sheet. A crystal's have r²SCAN's shift from spin–orbit coupling, which nothing else has, and a glass's lie in the tails of its bands. Against 10 measured levels of dangling bonds at Si and SiC under SiO₂, HSE06 was 0.58 eV off on average (28% of the gap). That failed our check, as it did no better between like cases than predicting no change. On Si its +1/0 levels were on average 0.31 eV too low (28%), and its 0/−1 levels 0.13 eV too high (12%). On SiC those of a C adatom over a second-layer C, which may not be the measured centre, were 2.01 eV too high (62%). Against 46 measured levels of main-group defects in bulk crystals, placed in the middle of such stacks' channels, HSE06 gave a value for 43, and was 0.13 eV off on average (7% of the gap). That missed our marks, but beat predicting no change between like cases. Against 24 measured levels of transition metals placed likewise, HSE06 was 0.18 eV off on average (13% of the gap). That passed our check. Against 9 measured levels in insulators, which are less surely assigned, HSE06 gave a value for 7, and was 0.54 eV off on average (8% of the insulator's calculated gap), mostly too low. That missed our marks, but beat predicting no change between like cases. Against 36 measured valence offsets at insulators, HSE06 was 0.73 eV off on average (36% of their size), mostly too low. That missed our marks, but beat predicting no change between like cases. HSE06's isotropic hyperfine couplings were a median of 22% from 9 measured ones. That missed our marks, but beat predicting no change between like cases."], "members": [{"member": "5.9 Å into the amorphous HfO₂ from interface 1, amorphous InGaZn₄O₇ under amorphous HfO₂ (at Hf156, which was bonded to six O)", "note": "Its own record counts from the other face of amorphous InGaZn₄O₇, whose edge differs by +0.03 eV in HSE06. In HSE06 these atoms have left their sites in the clean stack, by up to 1.8 Å: in charge 0, O131, O228 and O250. The energies and levels of such a charge include that rearrangement. In HSE06's charge 0 the stack has rebonded well beyond the defect, and an atom over 5 Å away has moved by over 1 Å. Its energy and levels include that rearrangement. In HSE06's charge 0 the stack's own anions have bonded to each other (O205–O228), which takes two holes. A level that makes such a bond may be the stack's own, and the search reaches it beside only some defects. In HSE06's charge 0 the atoms that have moved or rebonded reach nearly or right across the cell, so that form may need its own periodic images. ", "HSE06": 9.32, "HISS": 10.07, "r²SCAN": 9.44}, {"member": "1.9 Å into the amorphous HfO₂ from interface 2, amorphous InGaZn₄O₇ over amorphous HfO₂ (at Hf147, which was bonded to eight O)", "note": "In HSE06 these atoms have left their sites in the clean stack, by up to 2.0 Å: in charge −2, Zn264. The energies and levels of such a charge include that rearrangement. In HSE06's charge 0 the stack's own anions have bonded to each other (O202–O231), which takes two holes. A level that makes such a bond may be the stack's own, and the search reaches it beside only some defects. In HSE06's charge 0 the atoms that have moved or rebonded reach nearly or right across the cell, so that form may need its own periodic images. In a cell of twice the area, charge −1 didn't stay at the defect or gave no result, so it may be bound only by the small cell.", "HSE06": 8.51, "HISS": 9.01, "r²SCAN": 8.72}, {"member": "1.1 Å into the amorphous HfO₂ from interface 2, amorphous InGaZn₄O₇ over amorphous HfO₂ (at Hf180, which was bonded to six O)", "note": "In HSE06's charge 0 the stack's own anions have bonded to each other (O188–O197), which takes two holes. A level that makes such a bond may be the stack's own, and the search reaches it beside only some defects. A cell of twice the area moves HSE06's energy of charge −2 by +0.19 eV, so the values aren't converged to better than that.", "HSE06": 8.74, "HISS": 9.23, "r²SCAN": 8.93}, {"member": "1.0 Å into the amorphous HfO₂ from interface 2, amorphous InGaZn₄O₇ over amorphous HfO₂ (at Hf148, which was bonded to seven O)", "note": "In HSE06 these atoms have left their sites in the clean stack, by up to 1.9 Å: in charge +2, Zn45, O114, O135 and O214. The energies and levels of such a charge include that rearrangement. In HSE06's charge +2 and +1 the stack has rebonded well beyond the defect, and an atom over 5 Å away has moved by over 1 Å. Its energy and levels include that rearrangement. In HSE06's charge +2 and 0 the stack's own anions have bonded to each other (O188–O197 and O188–O214), which takes two holes. A level that makes such a bond may be the stack's own, and the search reaches it beside only some defects. In HSE06's charge +2 and −2 the atoms that have moved or rebonded reach nearly or right across the cell, so that form may need its own periodic images. ", "HSE06": 9.33, "HISS": 9.86, "r²SCAN": 9.51}], "agreement": {"margin": 0.05, "all methods": {"on_each_member's_sign": {"agree": 4, "disagree": 0}, "on_each_pair's_order": {"agree": 5, "disagree": 1}}, "HISS against HSE06": {"on_each_member's_sign": {"agree": 4, "disagree": 0}, "on_each_pair's_order": {"agree": 5, "disagree": 0, "too_close_to_tell": 1}, "mean_difference": 0.567, "mean_absolute_difference_as_percent_of_the_mean_size": 6.3, "mean_absolute_difference_in_changes_between_members_as_percent_of_their_mean_size": 26.6}, "r²SCAN against HSE06": {"on_each_member's_sign": {"agree": 4, "disagree": 0}, "on_each_pair's_order": {"agree": 5, "disagree": 0, "too_close_to_tell": 1}, "mean_difference": 0.175, "mean_absolute_difference_as_percent_of_the_mean_size": 1.9, "mean_absolute_difference_in_changes_between_members_as_percent_of_their_mean_size": 9.2}}}, {"quantity": "the formation energy of charge −1, in eV, with atoms exchanged with their elements and the Fermi level at the valence edge of amorphous InGaZn₄O₇", "methods_and_checks": ["Plane-wave PAW DFT, with waves that fade out about a cutoff of 510 eV and end at 561, the one k-point (¼, ¼, ¼) and 0.01 eV of Gaussian smearing. The meta-GGA r²SCAN and the screened hybrid HSE06 each relaxed all the atoms, at a fixed lattice. Each cell is a periodic stack of 200 to 350 atoms or so, and a charge's images are corrected for in a model of layered dielectrics. Each charge has the lowest form that a search found near that site with the charge kept at the defect. Where a level lies outside the stack's gap, one of its charges is only metastable, and may lie several eV over a form that gives its carrier to the bands. A layer's band edges are calculated apart, in the same functional on a k-mesh, and lined up by the potential at its inner atoms. They are the bulk material's, and lack a thin layer's confinement, though a monolayer's are those of the lone sheet. A crystal's have r²SCAN's shift from spin–orbit coupling, which nothing else has, and a glass's lie in the tails of its bands. Against 10 measured levels of dangling bonds at Si and SiC under SiO₂, HSE06 was 0.58 eV off on average (28% of the gap). That failed our check, as it did no better between like cases than predicting no change. On Si its +1/0 levels were on average 0.31 eV too low (28%), and its 0/−1 levels 0.13 eV too high (12%). On SiC those of a C adatom over a second-layer C, which may not be the measured centre, were 2.01 eV too high (62%). Against 46 measured levels of main-group defects in bulk crystals, placed in the middle of such stacks' channels, HSE06 gave a value for 43, and was 0.13 eV off on average (7% of the gap). That missed our marks, but beat predicting no change between like cases. Against 24 measured levels of transition metals placed likewise, HSE06 was 0.18 eV off on average (13% of the gap). That passed our check. Against 9 measured levels in insulators, which are less surely assigned, HSE06 gave a value for 7, and was 0.54 eV off on average (8% of the insulator's calculated gap), mostly too low. That missed our marks, but beat predicting no change between like cases. Against 36 measured valence offsets at insulators, HSE06 was 0.73 eV off on average (36% of their size), mostly too low. That missed our marks, but beat predicting no change between like cases. HSE06's isotropic hyperfine couplings were a median of 22% from 9 measured ones. That missed our marks, but beat predicting no change between like cases."], "members": [{"member": "5.9 Å into the amorphous HfO₂ from interface 1, amorphous InGaZn₄O₇ under amorphous HfO₂ (at Hf156, which was bonded to six O)", "note": "Its own record counts from the other face of amorphous InGaZn₄O₇, whose edge differs by +0.03 eV in HSE06. In HSE06 these atoms have left their sites in the clean stack, by up to 1.8 Å: in charge 0, O131, O228 and O250. The energies and levels of such a charge include that rearrangement. In HSE06's charge 0 the stack has rebonded well beyond the defect, and an atom over 5 Å away has moved by over 1 Å. Its energy and levels include that rearrangement. In HSE06's charge 0 the stack's own anions have bonded to each other (O205–O228), which takes two holes. A level that makes such a bond may be the stack's own, and the search reaches it beside only some defects. In HSE06's charge 0 the atoms that have moved or rebonded reach nearly or right across the cell, so that form may need its own periodic images. ", "HSE06": 11.59, "HISS": 12.68, "r²SCAN": 10.57}, {"member": "1.9 Å into the amorphous HfO₂ from interface 2, amorphous InGaZn₄O₇ over amorphous HfO₂ (at Hf147, which was bonded to eight O)", "note": "In HSE06 these atoms have left their sites in the clean stack, by up to 2.0 Å: in charge −2, Zn264. The energies and levels of such a charge include that rearrangement. In HSE06's charge 0 the stack's own anions have bonded to each other (O202–O231), which takes two holes. A level that makes such a bond may be the stack's own, and the search reaches it beside only some defects. In HSE06's charge 0 the atoms that have moved or rebonded reach nearly or right across the cell, so that form may need its own periodic images. In a cell of twice the area, charge −1 didn't stay at the defect or gave no result, so it may be bound only by the small cell.", "HSE06": 11.13, "HISS": 12.17, "r²SCAN": 10.17}, {"member": "1.1 Å into the amorphous HfO₂ from interface 2, amorphous InGaZn₄O₇ over amorphous HfO₂ (at Hf180, which was bonded to six O)", "note": "In HSE06's charge 0 the stack's own anions have bonded to each other (O188–O197), which takes two holes. A level that makes such a bond may be the stack's own, and the search reaches it beside only some defects. A cell of twice the area moves HSE06's energy of charge −2 by +0.19 eV, so the values aren't converged to better than that.", "HSE06": 10.25, "HISS": 11.18, "r²SCAN": 9.32}, {"member": "1.0 Å into the amorphous HfO₂ from interface 2, amorphous InGaZn₄O₇ over amorphous HfO₂ (at Hf148, which was bonded to seven O)", "note": "In HSE06 these atoms have left their sites in the clean stack, by up to 1.9 Å: in charge +2, Zn45, O114, O135 and O214. The energies and levels of such a charge include that rearrangement. In HSE06's charge +2 and +1 the stack has rebonded well beyond the defect, and an atom over 5 Å away has moved by over 1 Å. Its energy and levels include that rearrangement. In HSE06's charge +2 and 0 the stack's own anions have bonded to each other (O188–O197 and O188–O214), which takes two holes. A level that makes such a bond may be the stack's own, and the search reaches it beside only some defects. In HSE06's charge +2 and −2 the atoms that have moved or rebonded reach nearly or right across the cell, so that form may need its own periodic images. ", "HSE06": 11.6, "HISS": 12.7, "r²SCAN": 10.57}], "agreement": {"margin": 0.05, "all methods": {"on_each_member's_sign": {"agree": 4, "disagree": 0}, "on_each_pair's_order": {"agree": 5, "disagree": 0, "too_close_to_tell": 1}}, "HISS against HSE06": {"on_each_member's_sign": {"agree": 4, "disagree": 0}, "on_each_pair's_order": {"agree": 5, "disagree": 0, "too_close_to_tell": 1}, "mean_difference": 1.04, "mean_absolute_difference_as_percent_of_the_mean_size": 9.3, "mean_absolute_difference_in_changes_between_members_as_percent_of_their_mean_size": 12.4}, "r²SCAN against HSE06": {"on_each_member's_sign": {"agree": 4, "disagree": 0}, "on_each_pair's_order": {"agree": 5, "disagree": 0, "too_close_to_tell": 1}, "mean_difference": -0.985, "mean_absolute_difference_as_percent_of_the_mean_size": 8.8, "mean_absolute_difference_in_changes_between_members_as_percent_of_their_mean_size": 8.0}}}, {"quantity": "the formation energy of charge −2, in eV, with atoms exchanged with their elements and the Fermi level at the valence edge of amorphous InGaZn₄O₇", "methods_and_checks": ["Plane-wave PAW DFT, with waves that fade out about a cutoff of 510 eV and end at 561, the one k-point (¼, ¼, ¼) and 0.01 eV of Gaussian smearing. The meta-GGA r²SCAN and the screened hybrid HSE06 each relaxed all the atoms, at a fixed lattice. Each cell is a periodic stack of 200 to 350 atoms or so, and a charge's images are corrected for in a model of layered dielectrics. Each charge has the lowest form that a search found near that site with the charge kept at the defect. Where a level lies outside the stack's gap, one of its charges is only metastable, and may lie several eV over a form that gives its carrier to the bands. A layer's band edges are calculated apart, in the same functional on a k-mesh, and lined up by the potential at its inner atoms. They are the bulk material's, and lack a thin layer's confinement, though a monolayer's are those of the lone sheet. A crystal's have r²SCAN's shift from spin–orbit coupling, which nothing else has, and a glass's lie in the tails of its bands. Against 10 measured levels of dangling bonds at Si and SiC under SiO₂, HSE06 was 0.58 eV off on average (28% of the gap). That failed our check, as it did no better between like cases than predicting no change. On Si its +1/0 levels were on average 0.31 eV too low (28%), and its 0/−1 levels 0.13 eV too high (12%). On SiC those of a C adatom over a second-layer C, which may not be the measured centre, were 2.01 eV too high (62%). Against 46 measured levels of main-group defects in bulk crystals, placed in the middle of such stacks' channels, HSE06 gave a value for 43, and was 0.13 eV off on average (7% of the gap). That missed our marks, but beat predicting no change between like cases. Against 24 measured levels of transition metals placed likewise, HSE06 was 0.18 eV off on average (13% of the gap). That passed our check. Against 9 measured levels in insulators, which are less surely assigned, HSE06 gave a value for 7, and was 0.54 eV off on average (8% of the insulator's calculated gap), mostly too low. That missed our marks, but beat predicting no change between like cases. Against 36 measured valence offsets at insulators, HSE06 was 0.73 eV off on average (36% of their size), mostly too low. That missed our marks, but beat predicting no change between like cases. HSE06's isotropic hyperfine couplings were a median of 22% from 9 measured ones. That missed our marks, but beat predicting no change between like cases."], "members": [{"member": "5.9 Å into the amorphous HfO₂ from interface 1, amorphous InGaZn₄O₇ under amorphous HfO₂ (at Hf156, which was bonded to six O)", "note": "Its own record counts from the other face of amorphous InGaZn₄O₇, whose edge differs by +0.03 eV in HSE06. In HSE06 these atoms have left their sites in the clean stack, by up to 1.8 Å: in charge 0, O131, O228 and O250. The energies and levels of such a charge include that rearrangement. In HSE06's charge 0 the stack has rebonded well beyond the defect, and an atom over 5 Å away has moved by over 1 Å. Its energy and levels include that rearrangement. In HSE06's charge 0 the stack's own anions have bonded to each other (O205–O228), which takes two holes. A level that makes such a bond may be the stack's own, and the search reaches it beside only some defects. In HSE06's charge 0 the atoms that have moved or rebonded reach nearly or right across the cell, so that form may need its own periodic images. ", "HSE06": 12.97, "HISS": 14.47, "r²SCAN": 11.19}, {"member": "1.9 Å into the amorphous HfO₂ from interface 2, amorphous InGaZn₄O₇ over amorphous HfO₂ (at Hf147, which was bonded to eight O)", "note": "In HSE06 these atoms have left their sites in the clean stack, by up to 2.0 Å: in charge −2, Zn264. The energies and levels of such a charge include that rearrangement. In HSE06's charge 0 the stack's own anions have bonded to each other (O202–O231), which takes two holes. A level that makes such a bond may be the stack's own, and the search reaches it beside only some defects. In HSE06's charge 0 the atoms that have moved or rebonded reach nearly or right across the cell, so that form may need its own periodic images. In a cell of twice the area, charge −1 didn't stay at the defect or gave no result, so it may be bound only by the small cell.", "HSE06": 12.31, "HISS": 13.68, "r²SCAN": 10.6}, {"member": "1.1 Å into the amorphous HfO₂ from interface 2, amorphous InGaZn₄O₇ over amorphous HfO₂ (at Hf180, which was bonded to six O)", "note": "In HSE06's charge 0 the stack's own anions have bonded to each other (O188–O197), which takes two holes. A level that makes such a bond may be the stack's own, and the search reaches it beside only some defects. A cell of twice the area moves HSE06's energy of charge −2 by +0.19 eV, so the values aren't converged to better than that.", "HSE06": 11.46, "HISS": 12.82, "r²SCAN": 9.75}, {"member": "1.0 Å into the amorphous HfO₂ from interface 2, amorphous InGaZn₄O₇ over amorphous HfO₂ (at Hf148, which was bonded to seven O)", "note": "In HSE06 these atoms have left their sites in the clean stack, by up to 1.9 Å: in charge +2, Zn45, O114, O135 and O214. The energies and levels of such a charge include that rearrangement. In HSE06's charge +2 and +1 the stack has rebonded well beyond the defect, and an atom over 5 Å away has moved by over 1 Å. Its energy and levels include that rearrangement. In HSE06's charge +2 and 0 the stack's own anions have bonded to each other (O188–O197 and O188–O214), which takes two holes. A level that makes such a bond may be the stack's own, and the search reaches it beside only some defects. In HSE06's charge +2 and −2 the atoms that have moved or rebonded reach nearly or right across the cell, so that form may need its own periodic images. ", "HSE06": 13.02, "HISS": 14.55, "r²SCAN": 11.22}], "agreement": {"margin": 0.05, "all methods": {"on_each_member's_sign": {"agree": 4, "disagree": 0}, "on_each_pair's_order": {"agree": 5, "disagree": 0, "too_close_to_tell": 1}}, "HISS against HSE06": {"on_each_member's_sign": {"agree": 4, "disagree": 0}, "on_each_pair's_order": {"agree": 5, "disagree": 0, "too_close_to_tell": 1}, "mean_difference": 1.44, "mean_absolute_difference_as_percent_of_the_mean_size": 11.6, "mean_absolute_difference_in_changes_between_members_as_percent_of_their_mean_size": 12.0}, "r²SCAN against HSE06": {"on_each_member's_sign": {"agree": 4, "disagree": 0}, "on_each_pair's_order": {"agree": 5, "disagree": 0, "too_close_to_tell": 1}, "mean_difference": -1.75, "mean_absolute_difference_as_percent_of_the_mean_size": 14.1, "mean_absolute_difference_in_changes_between_members_as_percent_of_their_mean_size": 6.4}}}]}